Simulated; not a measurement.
{"material": "amorphous SiO₂/largely crystalline HfO₂ with an oxide layer of 50% Al and 50% Tc", "family": "dipole layers between amorphous silica and largely crystalline hafnia", "design": {"dopant": "Tc", "codopant": "Al", "share": 50}, "added_cations_1e14_per_cm2": {"Al": 3.63, "Tc": 3.63}, "method": "Learned potentials made this structure. NEP89 quenched the two films, and PET-MAD relaxed them, and then, with every mass set to 25 u, melted the middle of the stack at 5000 K, held it at 3200 K for 4.5 ps, cooled it to 1400 K in 9 ps and then to 100 K, and relaxed it. r²SCAN at 500 eV (PAW, Γ point, dipole correction) then relaxed it for up to 12 steps, towards 0.12 eV/Å. Atoms tagged 0 stayed where the potentials put them, and those tagged 2 moved as one body. The undoped stacks' and crystalline oxides' values were calculated beforehand in the DFT code, with the same PAW files. A threshold shift is the vacuum step of a blank, which is the same stack with a layer of HfO₂, less this stack's. In trials with Tc alone, no chain of bonds joined the silica to the hafnia in 8 of 11 cells. The shift of such a cell is that of two separate faces with the oxide between them, and not of a bonded gate stack.", "check_against_measurements": "This method missed its check: for six elements, differences between mean shifts were 0.32 V off, where 0.25 was allowed and predicting no change gives 0.44. That supports a large change's direction, and not its size. The other quantities are unchecked. Measured with Al alone, in other stacks: +40 mV for each 10¹⁴/cm² (Suarez-Segovia et al., IEEE Electron Device Letters), and +0.12 V for 0.56 nm of its oxide (Zheng et al., IEEE Transactions on Electron Devices, 2022). No measured shift was compared for Tc.", "limits": "There is no silicon channel, gate metal or fixed charge, and the layer was put at the interface by hand. The potentials have no explicit long-range electrostatics. PET-MAD's energies favour large dipoles more than r²SCAN's do, so it probably exaggerates differences between layers. The slab's free faces can set its gap. The melt's height is fixed by an assumed volume for each oxide, which the added thickness mostly repeats.", "note": "This is one small glass. Its step scatters from glass to glass by 0.6 to 1.2 V, depending on the layer, so only the mean of many is a prediction. A state's shares are as the DFT code divides it among the atoms, and another division would give other shares.", "zero_of_the_shifts": "The blank only adds HfO₂ to HfO₂, which should shift nothing, yet its vacuum step lies 0.26 ± 0.05 V from that of the stack with no layer, for an unknown cause. So the zero of these shifts is unsure by about that much, and those from the blank were mostly more negative than the measured ones.", "r2SCAN": {"vacuum_step_hafnia_less_silica_eV": -3.196, "slab_gap_eV": 0.369, "highest_filled_state_shares": {"O": 0.96, "Si": 0.03, "Hf": 0.0, "Al": 0.01, "Tc": 0.0}, "lowest_empty_state_shares": {"O": 0.48, "Si": 0.0, "Hf": 0.02, "Al": 0.0, "Tc": 0.49}, "threshold_shift_V": 1.608, "largest_force_left_eV_per_angstrom": 0.093, "dopants": {"Al": {"effective_coordination_number": 3.76, "oxygen_bond_angstrom": 1.749, "share_of_its_oxygens_on_Si": 0.46, "share_of_its_oxygens_on_Hf": 0.15}, "Tc": {"effective_coordination_number": 3.83, "oxygen_bond_angstrom": 1.722, "share_of_its_oxygens_on_Si": 0.0, "share_of_its_oxygens_on_Hf": 0.47}}, "Si_O_Si_bridges": 45, "oxygens_on_one_Si": 6, "O_O_bonds": 0}, "structure_from_the_learned_potentials": {"cell_angstrom": [10.5, 10.5, 30.0], "elements": "O Si O O Si O O O O O O O Si Si O O Si Si O O Si O O O O O O Si Si O Si Si O Si Si Si O Si O O O Si Si O O O O O Si Si O O Si Si O O O O O O Si O O O O Si O O O O Si O O O O Hf O O Hf O O O O O O O Hf O O O O O O Hf O O O O Hf O O O Hf Hf O O Hf Hf O O O O O O O O Hf O Hf O Hf Hf O Hf O Hf O Hf O Hf Hf O Hf O O Hf O Hf Hf O O Hf O Hf O O O O Al O Al O O Tc O O O Al O O Tc O O Tc Tc O O O O O O Al", "tags": "1110101000100111000001001001111110110001010111110001001000010100101100101222221122111122212121221122121111222111111212221222212121112121222112111111111111111111111111111111", "positions_angstrom": [[2.5, 5.314, 10.121], [2.001, 7.941, 11.826], [9.94, 2.304, 10.962], [10.174, 3.996, 5.053], [5.985, 1.593, 11.659], [6.128, 1.006, 5.531], [5.704, 1.533, 10.042], [4.032, 7.667, 8.154], [0.287, 7.834, 7.369], [8.171, 8.088, 7.718], [5.046, 0.379, 12.269], [9.475, 1.37, 5.444], [5.433, 10.312, 6.425], [2.968, 3.968, 9.278], [9.897, 8.342, 9.655], [9.553, 10.388, 11.04], [9.619, 8.668, 8.119], [2.504, 10.096, 6.687], [2.319, 4.42, 5.431], [2.261, 8.677, 5.885], [0.765, 8.012, 5.824], [7.057, 7.032, 9.832], [1.303, 0.606, 6.314], [10.314, 9.224, 5.214], [8.533, 8.09, 11.899], [5.412, 8.695, 6.108], [7.575, 3.194, 5.355], [0.713, 5.294, 12.992], [4.607, 9.418, 11.727], [4.29, 3.797, 10.228], [6.157, 7.004, 11.167], [8.773, 1.224, 10.764], [10.221, 4.425, 9.671], [4.936, 7.294, 6.85], [3.85, 5.167, 11.075], [0.547, 3.41, 10.616], [6.409, 2.52, 7.657], [6.594, 1.3, 8.718], [6.242, 6.45, 7.297], [1.781, 2.89, 9.621], [8.523, 5.543, 8.277], [9.746, 8.832, 11.193], [10.264, 0.127, 6.098], [8.123, 1.247, 9.261], [1.07, 4.005, 12.028], [3.273, 8.781, 12.444], [4.073, 5.027, 12.641], [5.866, 8.401, 11.925], [9.132, 2.937, 5.761], [0.816, 5.0, 5.685], [6.099, 10.469, 7.908], [2.252, 7.95, 10.203], [6.217, 2.586, 6.032], [9.75, 4.507, 8.151], [0.729, 4.962, 14.573], [9.269, 3.171, 7.366], [0.504, 5.069, 7.283], [4.152, 6.164, 5.974], [0.719, 6.55, 5.121], [4.336, 9.473, 10.124], [3.755, 4.588, 6.204], [5.981, 4.523, 14.822], [2.544, 9.824, 8.279], [3.454, 4.271, 7.768], [0.602, 8.696, 12.062], [7.463, 6.754, 8.29], [5.797, 2.964, 12.425], [7.578, 1.287, 11.834], [3.888, 0.28, 6.284], [4.923, 3.544, 5.706], [3.277, 8.683, 9.192], [9.679, 10.195, 7.561], [6.614, 0.588, 21.078], [2.794, 2.379, 22.927], [0.068, 2.371, 23.122], [4.198, 7.62, 23.417], [2.826, 0.622, 24.878], [8.078, 0.623, 24.878], [10.38, 3.929, 19.249], [6.585, 1.845, 15.232], [0.062, 5.867, 23.126], [8.072, 4.122, 24.893], [1.447, 4.351, 20.546], [3.924, 4.116, 21.305], [9.08, 2.327, 19.256], [6.512, 5.815, 19.245], [9.445, 4.118, 23.417], [2.822, 4.119, 24.888], [0.387, 0.616, 24.937], [9.438, 5.861, 19.375], [2.785, 5.865, 22.93], [3.898, 2.442, 19.363], [8.035, 5.865, 22.932], [10.267, 7.725, 19.424], [8.044, 2.381, 22.932], [0.068, 9.366, 23.118], [9.153, 0.641, 21.25], [6.713, 7.543, 21.056], [1.536, 2.37, 24.51], [8.074, 7.618, 24.883], [3.972, 7.708, 21.161], [5.633, 7.625, 24.947], [7.928, 5.802, 20.812], [10.352, 0.656, 19.526], [9.18, 4.068, 21.243], [5.157, 1.103, 17.384], [4.198, 4.122, 23.417], [6.786, 2.373, 24.514], [5.314, 9.37, 23.125], [4.113, 7.862, 17.702], [3.893, 0.584, 21.235], [7.478, 9.258, 16.378], [1.414, 7.522, 20.711], [1.119, 2.238, 19.266], [8.315, 7.451, 14.526], [0.383, 7.619, 24.942], [2.499, 2.409, 20.751], [5.638, 0.622, 24.94], [9.45, 7.616, 23.414], [5.631, 4.122, 24.946], [7.684, 9.358, 20.834], [4.204, 0.624, 23.413], [2.822, 7.618, 24.884], [6.782, 5.871, 24.517], [5.319, 2.374, 23.124], [7.792, 2.359, 20.843], [5.311, 5.873, 23.131], [2.44, 9.442, 20.857], [2.792, 9.369, 22.929], [2.678, 5.884, 20.85], [5.314, 7.438, 19.562], [9.621, 0.006, 14.703], [1.534, 9.366, 24.509], [3.496, 9.746, 19.124], [8.044, 9.369, 22.93], [5.178, 0.681, 19.575], [0.38, 4.117, 24.943], [9.455, 0.618, 23.412], [6.784, 9.37, 24.511], [5.854, 3.89, 17.319], [9.07, 9.382, 19.353], [1.53, 5.866, 24.514], [9.22, 7.634, 21.242], [5.276, 4.076, 19.608], [1.478, 1.237, 15.267], [1.766, 6.498, 12.547], [1.117, 9.425, 19.07], [6.785, 5.974, 12.361], [6.833, 4.997, 16.214], [1.321, 0.576, 21.064], [10.124, 4.467, 15.828], [3.947, 2.564, 15.415], [8.531, 5.19, 16.041], [2.551, 8.652, 17.795], [6.589, 6.766, 16.723], [10.209, 0.623, 17.362], [1.501, 7.256, 18.001], [8.388, 6.696, 12.86], [6.655, 4.134, 21.095], [6.378, 2.335, 19.371], [8.023, 7.689, 16.225], [9.397, 7.629, 17.263], [0.287, 4.301, 17.428], [5.381, 2.408, 16.244], [10.364, 1.142, 15.688], [9.641, 2.724, 15.424], [2.248, 9.394, 16.347], [9.683, 5.654, 12.651], [3.963, 5.776, 19.338], [6.138, 9.318, 19.313], [4.757, 6.434, 10.634], [5.652, 4.514, 13.137]]}, "structure_after_r2SCAN": {"cell_angstrom": [10.5, 10.5, 30.0], "elements": "O Si O O Si O O O O O O O Si Si O O Si Si O O Si O O O O O O Si Si O Si Si O Si Si Si O Si O O O Si Si O O O O O Si Si O O Si Si O O O O O O Si O O O O Si O O O O Si O O O O Hf O O Hf O O O O O O O Hf O O O O O O Hf O O O O Hf O O O Hf Hf O O Hf Hf O O O O O O O O Hf O Hf O Hf Hf O Hf O Hf O Hf O Hf Hf O Hf O O Hf O Hf Hf O O Hf O Hf O O O O Al O Al O O Tc O O O Al O O Tc O O Tc Tc O O O O O O Al", "tags": "1110101000100111000001001001111110110001010111110001001000010100101100101222221122111122212121221122121111222111111212221222212121112121222112111111111111111111111111111111", "positions_angstrom": [[2.523, 5.293, 10.117], [2.027, 7.922, 11.781], [9.988, 2.239, 10.919], [10.174, 3.996, 5.053], [5.989, 1.564, 11.647], [6.128, 1.006, 5.531], [5.699, 1.523, 10.042], [4.032, 7.667, 8.154], [0.287, 7.834, 7.369], [8.171, 8.088, 7.718], [5.084, 0.335, 12.275], [9.475, 1.37, 5.444], [5.433, 10.312, 6.425], [2.994, 3.954, 9.265], [9.92, 8.368, 9.657], [9.512, 10.356, 11.149], [9.619, 8.668, 8.119], [2.504, 10.096, 6.687], [2.319, 4.42, 5.431], [2.261, 8.677, 5.885], [0.765, 8.012, 5.824], [7.064, 7.021, 9.837], [1.303, 0.606, 6.314], [10.314, 9.224, 5.214], [8.576, 7.997, 11.873], [5.412, 8.695, 6.108], [7.575, 3.194, 5.355], [0.833, 5.206, 12.856], [4.628, 9.385, 11.72], [4.313, 3.782, 10.226], [6.165, 6.981, 11.162], [8.782, 1.196, 10.758], [10.236, 4.389, 9.668], [4.936, 7.294, 6.85], [3.869, 5.143, 11.071], [0.588, 3.338, 10.545], [6.409, 2.52, 7.657], [6.594, 1.3, 8.718], [6.242, 6.45, 7.297], [1.818, 2.853, 9.55], [8.523, 5.543, 8.277], [9.768, 8.808, 11.195], [10.264, 0.127, 6.098], [8.122, 1.203, 9.269], [1.19, 3.895, 11.948], [3.289, 8.754, 12.434], [4.125, 5.011, 12.645], [5.882, 8.363, 11.946], [9.132, 2.937, 5.761], [0.816, 5.0, 5.685], [6.099, 10.469, 7.908], [2.264, 7.95, 10.174], [6.217, 2.586, 6.032], [9.75, 4.507, 8.151], [0.923, 4.905, 14.434], [9.269, 3.171, 7.366], [0.504, 5.069, 7.283], [4.152, 6.164, 5.974], [0.719, 6.55, 5.121], [4.362, 9.444, 10.124], [3.755, 4.588, 6.204], [6.229, 4.392, 14.752], [2.544, 9.824, 8.279], [3.454, 4.271, 7.768], [0.624, 8.65, 12.063], [7.463, 6.754, 8.29], [5.767, 2.916, 12.433], [7.588, 1.319, 11.828], [3.888, 0.28, 6.284], [4.923, 3.544, 5.706], [3.29, 8.689, 9.17], [9.679, 10.195, 7.561], [7.212, 0.35, 20.777], [3.408, 2.144, 22.631], [0.682, 2.136, 22.826], [4.812, 7.386, 23.122], [3.44, 0.387, 24.582], [8.692, 0.388, 24.583], [10.967, 3.696, 19.002], [7.049, 1.777, 14.892], [0.676, 5.632, 22.83], [8.686, 3.887, 24.597], [2.072, 4.132, 20.253], [4.531, 3.892, 21.018], [9.671, 2.09, 18.98], [7.135, 5.555, 18.968], [10.059, 3.883, 23.122], [3.436, 3.884, 24.592], [1.001, 0.381, 24.641], [10.048, 5.636, 19.128], [3.399, 5.63, 22.634], [4.488, 2.203, 19.095], [8.649, 5.63, 22.636], [10.848, 7.498, 19.12], [8.658, 2.146, 22.636], [0.682, 9.131, 22.823], [9.756, 0.405, 20.965], [7.317, 7.302, 20.747], [2.15, 2.135, 24.214], [8.688, 7.384, 24.587], [4.593, 7.479, 20.858], [6.247, 7.39, 24.651], [8.533, 5.563, 20.527], [10.939, 0.44, 19.224], [9.797, 3.828, 20.96], [5.708, 0.956, 17.075], [4.812, 3.887, 23.121], [7.4, 2.138, 24.218], [5.928, 9.135, 22.83], [4.646, 7.668, 17.404], [4.507, 0.334, 20.939], [7.99, 9.096, 16.235], [2.042, 7.286, 20.353], [1.712, 2.015, 18.992], [8.677, 7.248, 14.389], [0.997, 7.384, 24.646], [3.095, 2.183, 20.465], [6.252, 0.387, 24.644], [10.064, 7.382, 23.119], [6.245, 3.887, 24.65], [8.278, 9.127, 20.542], [4.818, 0.389, 23.118], [3.436, 7.384, 24.589], [7.396, 5.636, 24.222], [5.933, 2.139, 22.829], [8.387, 2.115, 20.557], [5.925, 5.638, 22.835], [3.052, 9.227, 20.562], [3.406, 9.134, 22.633], [3.299, 5.662, 20.556], [5.935, 7.184, 19.245], [9.974, -0.127, 14.465], [2.148, 9.131, 24.214], [4.053, 9.577, 18.795], [8.658, 9.134, 22.634], [5.781, 0.456, 19.253], [0.994, 3.882, 24.648], [10.069, 0.383, 23.116], [7.398, 9.136, 24.216], [6.26, 3.693, 17.148], [9.66, 9.16, 19.065], [2.144, 5.631, 24.218], [9.829, 7.42, 20.954], [5.875, 3.828, 19.335], [1.834, 1.163, 14.864], [1.831, 6.451, 12.444], [1.711, 9.21, 18.763], [6.822, 5.908, 12.324], [7.137, 4.898, 16.114], [1.924, 0.339, 20.773], [10.407, 4.311, 15.677], [4.39, 2.336, 15.113], [8.836, 5.061, 15.964], [3.108, 8.459, 17.487], [6.963, 6.671, 16.627], [10.784, 0.422, 17.079], [2.02, 7.097, 17.58], [8.486, 6.527, 12.69], [7.27, 3.89, 20.82], [6.982, 2.099, 19.082], [8.453, 7.505, 16.077], [9.874, 7.392, 17.052], [0.747, 4.093, 17.179], [5.839, 2.27, 15.92], [10.765, 1.004, 15.41], [9.946, 2.56, 15.288], [2.859, 9.263, 16.061], [9.78, 5.488, 12.524], [4.574, 5.552, 19.037], [6.717, 9.079, 19.018], [4.758, 6.428, 10.647], [5.712, 4.48, 13.088]]}, "run_times": ["melt and quench of 2 cells with the learned potential PET-MAD, 64 runs (172 atoms): 3,551 to 6,414 s each on 4 vCPUs (AMD EPYC, Intel Xeon).", "r²SCAN relaxation, 128 runs (172 atoms): 168 to 1,793 s each on 16 vCPUs (AMD EPYC, Intel Xeon).", "HSE06 single point, 2 runs (172 atoms): 1,101 to 1,253 s each on 16 vCPUs (AMD EPYC, Intel Xeon)."]}